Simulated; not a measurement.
{"formula": "Ca7Ni4Si13", "space_group": "P4/m", "property": "electric field gradients and quadrupole couplings", "method": {"name": "r²SCAN", "program": "our DFT code", "known_error": "In our tests on 74 crystals, 83 quadrupole couplings of various elements lay typically 10% from the measured ones, and within 25% four times in five, though small ones can be far off."}, "notes": ["The gradients are for atoms at rest. Vzz is the tensor's principal value of largest size. A coupling is the size of eQVzz/h, for the isotope's tabulated quadrupole moment Q (Stone, IAEA, INDC(NDS)-0833, 2021). A site's number counts its element's sites in the structure's order.", "The gradient at Ni is less sure than the known error says. In our repeats of gradients over 0.3 × 10²¹ V/m² that passed our other checks, our DFT code's and VASP's sizes differed by over a quarter at 17 of 48 sites of Ni and 12 of 44 of Ir, against 4% of all others."], "caution": "Some of these results are doubtful; see the notes after them.", "values": {"sites": {"Ca1": {"Vzz_1e21_V_per_m2": 1.38, "asymmetry": 0.0, "Vzz_axis": "along c", "isotope": "43Ca", "quadrupole_coupling_size_MHz": 1.36, "highest_NQR_line_MHz": 0.291}, "Ca2": {"Vzz_1e21_V_per_m2": 1.31, "asymmetry": 0.36, "Vzz_axis": "at right angles to c", "isotope": "43Ca", "quadrupole_coupling_size_MHz": 1.29, "highest_NQR_line_MHz": 0.274}, "Ca3": {"Vzz_1e21_V_per_m2": 1.58, "asymmetry": 0.14, "Vzz_axis": "at right angles to c", "isotope": "43Ca", "quadrupole_coupling_size_MHz": 1.56, "highest_NQR_line_MHz": 0.333}, "Ni": {"Vzz_1e21_V_per_m2": -3.53, "asymmetry": 0.32, "isotope": "61Ni", "quadrupole_coupling_size_MHz": 13.8, "highest_NQR_line_MHz": 7.03}, "Si1": {"Vzz_1e21_V_per_m2": -6.63, "asymmetry": 0.0}, "Si2": {"Vzz_1e21_V_per_m2": 4.64, "asymmetry": 0.77}, "Si3": {"Vzz_1e21_V_per_m2": 3.52, "asymmetry": 0.61}, "Si4": {"Vzz_1e21_V_per_m2": 5.5, "asymmetry": 0.21}}}, "structure": {"cell": {"a": 9.96, "c": 4.24}, "sites": [["Ca", "1a", 0, 0, 0], ["Ca", "2f", 0, 0.5, 0.5], ["Ca", "4k", 0.3311, 0.3363, 0.5], ["Ni", "4j", 0.1128, 0.2791, 0], ["Si", "1c", 0.5, 0.5, 0], ["Si", "4j", 0.1172, 0.7164, 0], ["Si", "4j", 0.2119, 0.4967, 0], ["Si", "4k", 0.0652, 0.1889, 0.5]], "relaxed_in": "r²SCAN", "starting_structure": "a guess, made by putting other elements into another crystal's structure, and relaxing or resizing it with learned potentials"}, "ground_state": {"method": "r²SCAN", "program": "our DFT code", "energy_above_hull_meV_per_atom": 109, "magnetic_order": "none"}, "notes_on_the_results": {"notes": ["At Ni, Si1, Si2, Si3 and Si4, a coarser mesh of k-points may change the gradient by up to a quarter, or by 0.04 × 10²¹ V/m² where it is small."]}, "run_times": {"this_property": ["Our DFT code, r²SCAN single point with electric field gradients, 2 runs (24 atoms): 20 s (216 k-points) and 29 s (450 k-points) on 16 vCPUs (Intel Xeon)."]}}